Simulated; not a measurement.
{"formula": "Ca6Sn2Ge", "space_group": "P-62m", "property": "effective masses", "method": {"name": "r²SCAN without spin–orbit coupling or phonons, as the bare bands' conductivity masses, averaged over each edge's carriers at 300 K", "program": "The DFT code and BoltzTraP2 26.3.1", "known_error": "Our tests don't cover masses that fail their checks, or that are from a gap under 0.1 eV."}, "notes": ["Carrier masses, by BoltzTraP2 on the DFT code's bands in r²SCAN without spin–orbit coupling, whose gap is 0.06 eV. They are averaged over the carriers in all of a band edge's valleys at 300 K, with one relaxation time. The figures in these notes are only a guide, and aren't given as values."], "caution": "Some of these results are doubtful; see the notes after them.", "structure": {"cell": {"a": 8.243, "c": 4.709}, "sites": [["Ca", "3f", 0.2473, 0, 0], ["Ca", "3g", 0.5864, 0, 0.5], ["Sn", "2c", "1/3", "2/3", 0], ["Ge", "1b", 0, 0, 0.5]], "relaxed_in": "r²SCAN", "starting_structure": "a calculated one from the Alexandria database"}, "values": {"electron_mass_mₑ": null, "hole_mass_mₑ": null}, "ground_state": {"method": "r²SCAN", "program": "dft", "energy_above_hull_meV_per_atom": 34, "magnetic_order": "none"}, "notes_on_the_results": {"notes": ["Electrons, whose edge lies at A: 0.54 mₑ in the ab plane and 0.48 along c, with a harmonic mean of 0.52. Their density-of-states mass, with all bands and valleys, is 0.82 mₑ. Two bands meet at the edge.", "Holes, whose edge lies at Γ: 2.79 mₑ in the ab plane and 0.036 along c, with a harmonic mean of 0.10. Their density-of-states mass, with all bands and valleys, is 0.54 mₑ. At the edge's own wavevector, the next band lies 0.45 eV lower. Among the states within 0.1 eV of the edge, that vertical distance falls to about 0.30 eV.", "With a gap under 0.1 eV the masses are unsure, since a slight error in the levels could close it, or change a light mass greatly.", "The remaining notes are on the crystal's structure and ground state.", "In r²SCAN, a gap as narrow as this crystal's is often half the real one, or less."]}, "run_times": {"this_property": ["r²SCAN single point with band energies (9 atoms, 225 k-points, bands at 25 k-points): 24 s on 4 vCPUs (AMD EPYC).", "r²SCAN single point with band energies, 5 runs (9 atoms, 225 k-points): from 14 s (bands at 225 k-points) to 18 s (bands at 320 k-points) on 16 vCPUs (AMD EPYC), summing to 85 s.", "BoltzTraP2, band interpolation and Boltzmann transport (9 atoms, 4 bands, 446 irreducible k-points): 16 s on 4 vCPUs (AMD EPYC).", "Together these used 25 vCPU-minutes."]}}